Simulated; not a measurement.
{"formula": "La2Mg4CoIr", "space_group": "Amm2", "property": "Mössbauer parameters", "of": {"nucleus": "193Ir"}, "method": {"name": "r²SCAN", "program": "dft", "known_error": "These runs use the DFT code's usual PAW data, as the ground state did."}, "notes": ["The hyperfine field rests on the calculated magnetic order, leaves out its orbital and dipolar parts, which can be as large, and isn't given as a value. It has hardly been tested at this nucleus, and may be several times off.", "Spin–orbit coupling is left out, which can move the gradients at and beside Ir. In our tests it moved some heavy elements' by next to nothing, and Bi's in Bi₂Se₃ by over half.", "The gradients are those of the magnetic state, whose order, uneven filling of the orbitals or slight distortion can give a site a gradient or an asymmetry that the structure's symmetry forbids.", "Where the asymmetry is near 1, the signs and Vzz's axis say little.", "The remaining notes are on the crystal's structure and ground state.", "r²SCAN puts the magnetic metals Cr, Fe and Co too low in energy beside many of their compounds, so one that has been made can seem unstable, most of all where that element is among its competing phases.", "r²SCAN can give a metal moments that are too large, or that the real one lacks, and can choose the wrong order."], "caution": "The crystal's structure or ground state is in some doubt; see the notes after the results.", "values": {"sites": {"Ir": {"isomer_shift_mm_per_s": 1.84, "quadrupole_splitting_mm_per_s": 5.17, "Vzz_1e21_V_per_m2": 29.4, "asymmetry": 0.95, "Vzz_axis": "along c (towards a neighbouring La)", "contact_hyperfine_field_T": null}}}, "structure": {"cell": {"a": 8.594, "b": 4.158, "c": 10.333}, "sites": [["La", "2a", 0, 0, 0], ["La", "2b", 0.5, 0, 0.1219], ["Mg", "4c", 0.1978, 0, 0.7161], ["Mg", "4c", 0.3075, 0, 0.4012], ["Co", "2a", 0, 0, 0.2847], ["Ir", "2b", 0.5, 0, 0.8302]], "relaxed_in": "r²SCAN", "starting_structure": "a calculated one from the Open Quantum Materials Database"}, "ground_state": {"method": "r²SCAN", "program": "dft", "energy_above_hull_meV_per_atom": 67, "magnetic_order": "antiferromagnetic", "kind_of_order_is_decided_in_this_method": false}, "notes_on_the_results": {"notes": ["The parameters are for atoms at rest. Velocities are for the γ ray of 73 keV. The splitting has the sign of eQVzz, for the ground level's tabulated quadrupole moment Q of +751 mb (Stone, IAEA, INDC(NDS)-0833, 2021).", "At Ir the calculation gives a contact hyperfine field of zero.", "By Löwdin's projections in the DFT code, Ir's d orbitals hold 8.49 electrons, and dxy + dx²−y² − (dxz + dyz)/2 − dz² is +0.08, with z along the axis of Vzz. These counts move charge from anions to cations, so they compare only between sites with like neighbours, and to about 0.03 electron. A positive imbalance makes Vzz more positive, but uneven p orbitals, which aren't counted, often outweigh it.", "The isomer shift is against Ir metal, from the density at the nucleus by a straight line that is fitted to the measured shifts of 7 sites. So few sites make the known error itself unsure, and five of them are complex ions, which we calculated in salts of our own choice.", "The remaining notes are on the crystal's structure and ground state.", "The magnetic order is undecided, since the lowest states are too close to rank with confidence."]}, "run_times": {"this_property": ["r²SCAN single point with electric field gradients (16 atoms, 576 k-points, spin-polarised): 5.0 min on 16 vCPUs (Intel Xeon).", "r²SCAN single point with electric field gradients on a coarser k-mesh as a check (16 atoms, 288 k-points, spin-polarised): 1.8 min on 16 vCPUs (Intel Xeon).", "r²SCAN single point (16 atoms, 288 k-points, spin-polarised): 95 s on 16 vCPUs (AMD EPYC).", "Together these used 2.2 vCPU-hours."]}}